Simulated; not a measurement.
{"formula": "MnTiSb2O8", "space_group": "Cmmm", "property": "band gap", "method": {"name": "HSE06, without phonons or spin–orbit coupling, but for the values that name the coupling", "program": "dft", "known_error": "In our tests on 44 magnetic insulators of 3d metals, HSE06 missed the measured gap, mostly an edge of absorption, by 0.7 eV on average, and was usually too wide."}, "notes": ["Whether the gap is direct is judged in the zone of the magnetic cell, which is twice as large as the crystal's primitive cell and folds its bands.", "That is with the moments along c, and is only an estimate, since a magnet's band edges may be other states in the two methods.", "The remaining notes are on the crystal's structure and ground state.", "r²SCAN+U can choose the wrong magnetic order, or give one to a crystal that really has none."], "structure": {"cell": {"a": 6.527, "b": 6.781, "c": 6.213}, "sites": [["Mn", "2a", 0, 0, 0], ["Ti", "2d", 0, 0, 0.5], ["Sb", "4l", 0, 0.5, 0.2507], ["O", "4i", 0, 0.3141, 0], ["O", "4j", 0, 0.3044, 0.5], ["O", "8o", 0.2008, 0, 0.2716]], "relaxed_in": "r²SCAN+U (U = 1.7 eV on Mn and 1.4 eV on Ti)", "starting_structure": "a calculated one from the Alexandria database"}, "values": {"band_gap_eV": 1.68, "gap_type": "indirect", "least_direct_gap_eV": 1.8, "band_gap_with_spin_orbit_eV": 1.68, "sizes_of_the_largest_moments_within_atomic_spheres_μB": {"Mn": 4.21}}, "ground_state": {"method": "r²SCAN+U", "program": "dft", "energy_above_hull_meV_per_atom": 23, "band_gap_eV": 0.86, "band_gap_with_spin_orbit_eV": 0.86, "magnetic_order": "antiferromagnetic"}, "notes_on_the_results": {"notes": ["Spin–orbit coupling doesn't change the gap in r²SCAN+U on this structure, and so is taken not to change HSE06's."]}, "run_times": {"this_property": ["HSE06 single point with band energies (24 atoms, 30 k-points, bands at 5 k-points, spin-polarised): 81 s on 16 vCPUs (AMD EPYC)."]}}